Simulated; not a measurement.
{"formula": "In6SnTe10", "space_group": "C2", "property": "refractive index and optical absorption", "method": {"name": "r²SCAN+rVV10 by independent particles, moved to HSE06's gap, without excitons, local fields, phonons or spin–orbit coupling", "program": "dft", "known_error": "In our tests on 54 crystals with direct gaps over 1.2 eV, it missed the refractive index measured below the gap by 3% on average, while Abbe numbers were about a quarter too high, and absorption near the edge was often only half the measured."}, "notes": ["If p, d or f levels of Te form a band edge, spin–orbit coupling mixes them, which can brighten a weak or forbidden transition, though not one that parity forbids, and can shrink the spread between polarisations.", "The onsets share the error of HSE06's gap. In our tests on 150 semiconductors to which it gave 1 to 4 eV, HSE06 missed the measured gap by 0.3 eV on average, and was up to about 1 eV too narrow in ionic ones.", "Coordinates of k are in the reciprocal axes of the conventional cell.", "The remaining notes are on the crystal's structure and ground state.", "Without spin–orbit coupling, a narrow gap in r²SCAN+rVV10 of a compound of Sb, Te, Hg or Tl can be too wide as well as too narrow.", "With spin–orbit coupling a gap in r²SCAN+rVV10 is usually too narrow, so it needn't be nearer the real one than the gap without."], "caution": "Some of these results are doubtful; see the notes after them.", "structure": {"cell": {"a": 15.254, "b": 15.056, "c": 10.654, "beta": 90.38}, "sites": [["In", "4c", 0.0378, 0, 0.3295], ["In", "4c", 0.0424, 0.5184, 0.8251], ["In", "4c", 0.1388, 0.206, 0.5749], ["In", "4c", 0.2115, 0.5865, 0.1216], ["In", "4c", 0.2182, 0.8675, 0.1582], ["In", "4c", 0.2476, 0.6368, 0.7472], ["Sn", "4c", 0.1369, 0.3524, 0.2506], ["Te", "2a", 0, 0.3882, 0], ["Te", "2b", 0, 0.316, 0.5], ["Te", "4c", 0.0578, 0.8257, 0.2593], ["Te", "4c", 0.084, 0.1301, 0.1574], ["Te", "4c", 0.1042, 0.5492, 0.3296], ["Te", "4c", 0.1163, 0.6748, 0.9303], ["Te", "4c", 0.132, 0.0202, 0.5651], ["Te", "4c", 0.1625, 0.222, 0.8382], ["Te", "4c", 0.1821, 0.47, 0.666], ["Te", "4c", 0.2029, 0.9237, 0.9066], ["Te", "4c", 0.2214, 0.7718, 0.5695]], "relaxed_in": "r²SCAN+rVV10", "starting_structure": "a guess, made by putting other elements into another crystal's structure, and relaxing or resizing it with learned potentials"}, "values": {"refractive_index_at_long_wavelengths": 3.05, "electronic_permittivity": 9.27, "refractive_index_at_589_nm": 3.72, "refractive_index_at_589_nm_by_polarisation": {"at 40° from a": 3.7, "along b": 3.71, "at 40° from c": 3.74}, "birefringence_at_long_wavelengths": 0.038, "birefringence_at_589_nm": 0.042, "abbe_number": null, "onset_of_direct_absorption_at_1_per_μm_eV": 1.76, "onset_above_band_gap_eV": 0.3, "onset_of_direct_absorption_at_10_per_μm_eV": 2.27, "direct_absorption_at_589_nm_per_μm": 6.7, "efficiency_of_an_ideal_solar_cell_0.5_μm_thick_by_direct_absorption_percent": 23.3}, "ground_state": {"method": "r²SCAN+rVV10", "program": "dft", "energy_above_hull_meV_per_atom": 0, "magnetic_order": "none"}, "notes_on_the_results": {"notes": ["Every transition is moved up by 0.35 eV, which makes the least direct gap 1.55 eV, as in HSE06. The band gap in HSE06 is 1.46 eV, and without phonons nothing is absorbed between the two.", "The transition across r²SCAN+rVV10's least direct gap, at a point near k = (0.07, 0.5, 0.18), is weak: its Kane energy 2|p|²/m is 0.03 eV, as a mean over polarisations. The first transition at that point whose mean Kane energy is 1 eV or more lies 0.99 eV higher.", "Some polarisation reaches 1 per μm at 1.72 eV, and at 1.90 eV all of them do, a spread of 0.18 eV. The first polarisation lies along b and the last at 28° from a, 90° apart.", "Up to 9 eV, the mean ε₂, smoothed by 0.1 eV, has a peak of 16 at 3.7 eV.", "Light of 589 nm lies above the direct gap, so the index there is the real part of a complex one, which we haven't tested and which can change fast with the wavelength. The mean index rises by 0.2566 from 656 to 486 nm, for an Abbe number of 10.6, which doesn't count, since the crystal absorbs at or near those wavelengths.", "Sunlight (AM1.5G) offers 30.5 mA/cm² above the band gap of 1.46 eV, of which a film 500 nm thick on a mirror, with no reflection at its front, absorbs 21.9 by direct transitions. With only the radiative loss of a perfect absorber with that gap, a film's efficiency would be 23.3%.", "Spin–orbit coupling, which is left out, narrows the least direct gap by 0.12 eV, and may move the onsets by as much.", "The remaining notes are on the crystal's structure and ground state.", "The ground state's band edges weren't searched for again with spin–orbit coupling, so its gap with that may be too wide."]}, "run_times": {"this_property": ["HSE06 single point with band energies (34 atoms, 4 k-points, bands at 6 k-points): 2.6 min on 32 vCPUs (Intel Xeon).", "r²SCAN+rVV10 single point with independent-particle optics (34 atoms, 16 k-points, 458 bands, k·p interpolation between the k-points): 88 s on 16 vCPUs (AMD EPYC).", "r²SCAN+rVV10 single point with independent-particle optics (34 atoms, 16 k-points, 1 k-point for the optics, 57 empty bands): 2.1 min on 16 vCPUs (Intel Xeon).", "Together these used 2.3 vCPU-hours."]}}